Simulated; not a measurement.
{"property": "hyperfine couplings of a paramagnetic defect, as ESR and ENDOR would see them", "host": "bulk hexagonal BN", "formula": "BN", "defect": "Si on a site of B", "symbol": "Si_B", "charge": 0, "spin_S": "1/2", "method": "Every coupling is calculated by DFT, and not measured, in the plane-wave PAW program VASP 6.6.1 (a patched build), with the tensors as in Szász, Hornos, Marsman and Gali (Phys. Rev. B 88, 075202). Each is under its method's name: the screened hybrid HSE06; DD-PBE0, an unscreened hybrid with a share of 1/ε∞ = 0.262 of exact exchange (with ε∞ from r²SCAN in our DFT code); the meta-GGA r²SCAN; or the GGA PBEsol. With less exact exchange a trapped carrier tends to spread further. The cell has 168 sites, on the measured lattice (Wyckoff, Crystal Structures, volume 1, 1963), with the Γ point alone, a cutoff of 400 eV and the PAW files B, N and Si_GW. The starting structure and the spin came from an earlier search over sites, shapes and spins, in r²SCAN and HSE06 in our DFT code. HSE06 relaxed it at that spin, aiming at forces under 0.05 eV/Å. Each method was then made self-consistent at that one structure and spin, from HSE06's orbitals. The contact term includes VASP's perturbative term for the core's polarisation at B and N, which VASP finds with a GGA's potential in every method. It leaves out the frozen core's polarisation at Si. The calculation is scalar-relativistic, with no spin–orbit coupling, and so has no g shift and no orbital term. It has no vibrations either. Nuclear spins, moments and abundances are from EasySpin's table, after Stone (IAEA INDC(NDS)-0658 and 0650).", "lab_check": "For nuclei other than transition-metal guests' own, the method passed its check against 73 measured couplings of 45 centres: HSE06's median error in a coupling's size was 7%, with 65 within 30%. DD-PBE0's was 7%, r²SCAN's 10% and PBEsol's 19%. HSE06's median error in 16 measured quadrupole couplings' sizes was 8%, and 58 of 71 centres had the point group of their source's model. Signs weren't checked, and many of the measured values were read from abstracts or from others' tables. Another 8 measured centres have no finished calculation.", "known_error": "In tests in HSE06 on a few centres, the largest coupling of the atom with the most spin changed by up to 7% in a cell twice as large (5 centres, in SiC, AlN, Si₃N₄ and HfO₂), by up to 3% with a higher cutoff and finer grids (9 centres), and by under 1% when relaxed further (10). In the first two of those tests, weaker couplings changed by up to 11% and 6%. All of those were at the Γ point. For five more centres in smaller cells of InGaZnO₄, In₂O₃ and ZnO, three of them at a mean-value point, the higher cutoff and finer grids changed none by over 4%. In narrower gaps the spin reaches further, and the errors are larger: for Se⁺ in Si, in PBEsol, 512 sites on a mesh changed the nearest Si's coupling by about 20%, and a weaker one by over a factor of two. Each PAW file was tested on a few small radicals or free ions, against all-electron X2C in PySCF in the same functional, with the coupling's operator by our own code. Each isotope below has VASP's error in a for the worst test with s-like spin, and for the worst with pure p or d spin, whose a comes from polarisation alone, where there was such a test. Those errors are percentages of the all-electron HSE06 value, and a positive one lies on the side away from zero. With p or d spin, much of r²SCAN's and PBEsol's difference from HSE06 in a is this error in the core's treatment, so b and the atoms' spins compare the functionals more fairly. The field gradients weren't tested in that way. Quadrupole couplings of B, Zn, Ga, Ge and In may be somewhat off. Searching 61 defects again, with three times the random moves, found a lower state at 7 of their 183 stable charges (4%).", "definitions": "Couplings are for H = S·A·I, with the state's whole spin S, and include the sign of the isotope's magnetic moment. The isotropic part a is the contact term. The axial part b is half of the dipolar principal value of largest size, so an axial tensor has a + 2b along its axis and a − b across it. At g = 2, 28.0 MHz splits a line by 1 mT. Vzz is the electric field gradient's principal value of largest size, and η is |Vxx − Vyy|/|Vzz|. In the methods other than HSE06, b and Vzz are from the principal values whose axes lie nearest to HSE06's. An atom's spin is the net spin, in electrons, of all the space that is nearer to it than to any other atom, so a vacancy's is shared among its neighbours. The parts by angular momentum are those within its PAW sphere, which misses much of a diffuse orbital and can take in some of a neighbour's. Places are in Å from the defect's middle. They and the axes are in the Cartesian frame of the primitive cell below. A small v is a vacancy.", "structure_in_HSE06": {"in_words": "One Si lies 0.56 Å from a 3-fold site of B, with 3 N at 1.69 Å.", "atoms_as_element_x_y_z_spin": ["Si 0.00 0.00 0.00 0.58", "N 0.00 1.58 -0.61 0.07", "N -1.37 -0.79 -0.60 0.07", "N 1.37 -0.79 -0.61 0.07"]}, "spin_on_all_atoms_by_element": {"HSE06": {"B": 0.1, "N": 0.31, "Si": 0.58}, "DD-PBE0": {"B": 0.1, "N": 0.32, "Si": 0.58}, "r²SCAN": {"B": 0.1, "N": 0.32, "Si": 0.58}, "PBEsol": {"B": 0.14, "N": 0.32, "Si": 0.55}}, "isotopes": {"²⁹Si": {"I": "1/2", "γ/2π_MHz/T": -8.465, "natural_abundance_percent": 4.6832, "tests_on_radicals": {"with s-like spin": {"all_electron_a_in_HSE06_MHz": -416, "VASP's_error_percent": {"HSE06": 1, "r²SCAN": -5, "PBEsol": 2}}, "with pure p spin": {"all_electron_a_in_HSE06_MHz": -145, "VASP's_error_percent": {"HSE06": 3, "r²SCAN": -15, "PBEsol": 8}}, "VASP's_error_in_b_in_HSE06_percent": -1}}, "¹⁴N": {"I": "1", "γ/2π_MHz/T": 3.078, "Q_barn": 0.02044, "natural_abundance_percent": 99.632, "tests_on_radicals": {"with s-like spin": {"all_electron_a_in_HSE06_MHz": 127, "VASP's_error_percent": {"HSE06": 2, "r²SCAN": 13, "PBEsol": 5}}, "with pure p spin": {"all_electron_a_in_HSE06_MHz": 26.2, "VASP's_error_percent": {"HSE06": 6, "r²SCAN": 67, "PBEsol": 22}}, "VASP's_error_in_b_in_HSE06_percent": 3}}, "¹¹B": {"I": "3/2", "γ/2π_MHz/T": 13.663, "Q_barn": 0.04059, "natural_abundance_percent": 80.1, "tests_on_radicals": {"with s-like spin": {"all_electron_a_in_HSE06_MHz": 375, "VASP's_error_percent": {"HSE06": 1, "r²SCAN": 2, "PBEsol": 4}}, "with pure p spin": {"all_electron_a_in_HSE06_MHz": -22.0, "VASP's_error_percent": {"HSE06": 99, "r²SCAN": -81, "PBEsol": 5}}, "VASP's_error_in_b_in_HSE06_percent": 2}}}, "about_the_shells": "No symmetry was imposed on the runs. The approximate point group has those of the crystal's operations that keep the nearby atoms within 0.07 Å (0.2 Å in a flexible network, if its bonds match), and the main spins and their couplings within 15%, in HSE06 or on a mesh if one was run. Spins and tensors are averaged over it, since the supercell and its k-point often have less symmetry than the defect. Where they split like nuclei by more than that, the group found is too low. A shell is the nuclei of one element that lie about as far from the defect's middle and whose principal values match within about 5% of the largest, by symmetry or by chance. Its values are their mean, and its place, neighbours and axis are those of one of them. Only the defect's own atoms, those with the most spin and the most strongly coupled are given, and none that lies nearly as close to the defect's image in the next cell. The values are for one frozen structure, whose spin can be gathered on fewer atoms than ESR finds. A real centre that hops or tunnels between like distortions shows their average, and one on another of the host's sites may differ.", "approximate_point_group": "C3v", "shells": [{"nucleus": "²⁹Si", "count": 1, "role": "the defect's own and the one with the most spin in HSE06", "place_Å": "0.00 0.00 0.00", "neighbours": "3 N at 1.69 Å", "spin_on_each_atom": {"HSE06": 0.582, "DD-PBE0": 0.582, "r²SCAN": 0.582, "PBEsol": 0.548}, "spin_in_its_sphere_in_HSE06": {"s": 0.089, "p": 0.177, "d": 0.014}, "isotropic_a_MHz": {"HSE06": -806, "DD-PBE0": -807, "r²SCAN": -833, "PBEsol": -757}, "axial_b_MHz": {"HSE06": -61.9, "DD-PBE0": -62.1, "r²SCAN": -61.4, "PBEsol": -57.2}, "principal_values_in_HSE06_MHz": [-930, -744, -744], "axis_of_b_in_HSE06": "0.00 0.00 1.00"}, {"nucleus": "¹⁴N", "count": 3, "place_Å": "0.00 1.58 -0.61", "from_the_nearest_atom_with_the_most_spin_Å": 1.69, "neighbours": "2 B at 1.43 Å and 1 Si at 1.69 Å", "spin_on_each_atom": {"HSE06": 0.065, "DD-PBE0": 0.066, "r²SCAN": 0.065, "PBEsol": 0.064}, "spin_in_its_sphere_in_HSE06": {"s": 0.007, "p": 0.04}, "isotropic_a_MHz": {"HSE06": 19.4, "DD-PBE0": 19.5, "r²SCAN": 21.5, "PBEsol": 18.4}, "core's_part_of_a_in_HSE06_MHz": -2.95, "axial_b_MHz": {"HSE06": 3.48, "DD-PBE0": 3.5, "r²SCAN": 3.57, "PBEsol": 3.26}, "principal_values_in_HSE06_MHz": [26.4, 16.1, 15.8], "axis_of_b_in_HSE06": "0.00 -0.49 0.87", "quadrupole_coupling_eQVzz/h_MHz": {"HSE06": -1.3, "DD-PBE0": -1.3, "r²SCAN": -1.33, "PBEsol": -1.26}, "η_in_HSE06": 0.09}, {"nucleus": "¹⁴N", "count": 1, "place_Å": "0.00 -0.02 3.08", "from_the_nearest_atom_with_the_most_spin_Å": 3.08, "neighbours": "3 B at 1.45 Å", "spin_on_each_atom": {"HSE06": 0.085, "DD-PBE0": 0.085, "r²SCAN": 0.086, "PBEsol": 0.082}, "spin_in_its_sphere_in_HSE06": {"s": 0.006, "p": 0.044}, "isotropic_a_MHz": {"HSE06": 15.6, "DD-PBE0": 15.7, "r²SCAN": 18.1, "PBEsol": 14.8}, "core's_part_of_a_in_HSE06_MHz": -3.3, "axial_b_MHz": {"HSE06": 3.73, "DD-PBE0": 3.76, "r²SCAN": 3.94, "PBEsol": 3.48}, "principal_values_in_HSE06_MHz": [23.1, 11.9, 11.9], "axis_of_b_in_HSE06": "0.00 0.00 1.00", "quadrupole_coupling_eQVzz/h_MHz": {"HSE06": -0.2, "DD-PBE0": -0.22, "r²SCAN": -0.17, "PBEsol": 0.08}, "η_in_HSE06": 0.0}, {"nucleus": "¹¹B", "count": 6, "place_Å": "1.27 2.22 -0.62", "from_the_nearest_atom_with_the_most_spin_Å": 2.63, "neighbours": "3 N at 1.43 to 1.46 Å", "spin_on_each_atom": {"HSE06": 0.008, "DD-PBE0": 0.008, "r²SCAN": 0.008, "PBEsol": 0.01}, "spin_in_its_sphere_in_HSE06": {"p": 0.003}, "isotropic_a_MHz": {"HSE06": -1.58, "DD-PBE0": -1.58, "r²SCAN": -1.31, "PBEsol": -1.32}, "core's_part_of_a_in_HSE06_MHz": -0.64, "axial_b_MHz": {"HSE06": -0.71, "DD-PBE0": -0.71, "r²SCAN": -0.73, "PBEsol": -0.75}, "principal_values_in_HSE06_MHz": [-3.02, -1.39, -0.35], "axis_of_b_in_HSE06": "-0.63 0.71 0.32", "quadrupole_coupling_eQVzz/h_MHz": {"HSE06": 3.68, "DD-PBE0": 3.7, "r²SCAN": 3.71, "PBEsol": 3.4}, "η_in_HSE06": 0.03}, {"nucleus": "¹¹B", "count": 3, "place_Å": "0.00 1.43 2.95", "from_the_nearest_atom_with_the_most_spin_Å": 3.28, "neighbours": "3 N at 1.45 Å", "spin_on_each_atom": {"HSE06": 0.013, "DD-PBE0": 0.013, "r²SCAN": 0.011, "PBEsol": 0.015}, "spin_in_its_sphere_in_HSE06": {"p": -0.001}, "isotropic_a_MHz": {"HSE06": -1.28, "DD-PBE0": -1.27, "r²SCAN": -1.27, "PBEsol": -0.97}, "core's_part_of_a_in_HSE06_MHz": 0.2, "axial_b_MHz": {"HSE06": 1.0, "DD-PBE0": 1.0, "r²SCAN": 0.98, "PBEsol": 1.02}, "principal_values_in_HSE06_MHz": [-2.6, -1.96, 0.72], "axis_of_b_in_HSE06": "0.00 0.68 0.73", "quadrupole_coupling_eQVzz/h_MHz": {"HSE06": 3.73, "DD-PBE0": 3.75, "r²SCAN": 3.75, "PBEsol": 3.46}, "η_in_HSE06": 0.0}, {"nucleus": "¹⁴N", "count": 6, "place_Å": "1.25 2.15 2.88", "from_the_nearest_atom_with_the_most_spin_Å": 3.8, "neighbours": "3 B at 1.45 Å", "spin_on_each_atom": {"HSE06": 0.002, "DD-PBE0": 0.002, "r²SCAN": 0.002, "PBEsol": 0.002}, "isotropic_a_MHz": {"HSE06": 0.73, "DD-PBE0": 0.73, "r²SCAN": 0.75, "PBEsol": 0.91}, "core's_part_of_a_in_HSE06_MHz": 0.0, "axial_b_MHz": {"HSE06": 0.17, "DD-PBE0": 0.17, "r²SCAN": 0.18, "PBEsol": 0.17}, "principal_values_in_HSE06_MHz": [1.07, 0.57, 0.54], "axis_of_b_in_HSE06": "0.45 0.70 0.55", "quadrupole_coupling_eQVzz/h_MHz": {"HSE06": -0.12, "DD-PBE0": -0.13, "r²SCAN": -0.09, "PBEsol": -0.12}, "η_in_HSE06": 0.3}, {"nucleus": "¹¹B", "count": 3, "place_Å": "2.50 1.43 2.86", "from_the_nearest_atom_with_the_most_spin_Å": 4.05, "neighbours": "3 N at 1.45 Å", "spin_on_each_atom": {"HSE06": 0.001, "DD-PBE0": 0.001, "r²SCAN": 0.001, "PBEsol": 0.001}, "isotropic_a_MHz": {"HSE06": -0.1, "DD-PBE0": -0.11, "r²SCAN": -0.16, "PBEsol": -0.09}, "core's_part_of_a_in_HSE06_MHz": 0.05, "axial_b_MHz": {"HSE06": 0.46, "DD-PBE0": 0.46, "r²SCAN": 0.45, "PBEsol": 0.44}, "principal_values_in_HSE06_MHz": [0.82, -0.59, -0.53], "axis_of_b_in_HSE06": "0.74 0.43 0.53", "quadrupole_coupling_eQVzz/h_MHz": {"HSE06": 3.72, "DD-PBE0": 3.74, "r²SCAN": 3.75, "PBEsol": 3.45}, "η_in_HSE06": 0.0}, {"nucleus": "¹¹B", "count": 3, "place_Å": "0.00 4.36 -0.61", "from_the_nearest_atom_with_the_most_spin_Å": 4.4, "neighbours": "3 N at 1.44 to 1.45 Å", "spin_on_each_atom": {"HSE06": 0.001, "DD-PBE0": 0.001, "r²SCAN": 0.001, "PBEsol": 0.002}, "spin_in_its_sphere_in_HSE06": {"p": 0.001}, "isotropic_a_MHz": {"HSE06": 0.15, "DD-PBE0": 0.15, "r²SCAN": 0.23, "PBEsol": 0.18}, "core's_part_of_a_in_HSE06_MHz": -0.14, "axial_b_MHz": {"HSE06": 0.22, "DD-PBE0": 0.22, "r²SCAN": 0.22, "PBEsol": 0.2}, "principal_values_in_HSE06_MHz": [0.59, -0.23, 0.08], "axis_of_b_in_HSE06": "0.00 0.97 -0.23", "quadrupole_coupling_eQVzz/h_MHz": {"HSE06": 3.71, "DD-PBE0": 3.73, "r²SCAN": 3.74, "PBEsol": 3.44}, "η_in_HSE06": 0.01}], "agreement_between_methods": {"about": "Each is against HSE06. The overlap is 1 − Σ|s − s′|/Σ(|s| + |s′|) over all atoms, and is 1 where their spins are the same. The counts and the mean are over the shells above that have a principal value of 5 MHz or more in HSE06, and the mean is of the changes' sizes, in the principal value whose axis lies nearest to that of HSE06's largest. DD-PBE0 has nearly HSE06's share of exact exchange in this host, so their agreement is little test.", "DD-PBE0": {"overlap_of_the_atoms'_spins": 1.0, "shells_with_the_same_sign_of_a": "3 of 3", "same_strongest_shell": true, "mean_change_in_the_largest_principal_value_percent": 0}, "r²SCAN": {"overlap_of_the_atoms'_spins": 0.99, "shells_with_the_same_sign_of_a": "3 of 3", "same_strongest_shell": true, "mean_change_in_the_largest_principal_value_percent": 8}, "PBEsol": {"overlap_of_the_atoms'_spins": 0.96, "shells_with_the_same_sign_of_a": "3 of 3", "same_strongest_shell": true, "mean_change_in_the_largest_principal_value_percent": 6}}, "host_crystal": {"space_group": "P6_3/mmc", "primitive_cell_Å": ["2.5040 0.0000 0.0000", "-1.2520 2.1685 0.0000", "0.0000 0.0000 6.6610"], "supercell_matrix": [[-2, 3, -1], [-2, 3, 1], [5, 3, -1]], "nearest_image_Å": 12.8}, "run_times": ["a rough start in PBEsol or PBEsol+U, an HSE06 relaxation, and the couplings in HSE06 and then in the three other methods, in VASP (168 atoms): 1,226 s on 16 vCPUs (Intel Xeon)."]}